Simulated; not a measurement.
{"formula": "Y2Ir2O7", "space_group": "Fd-3m", "property": "magnetic ordering temperature, exchange couplings and magnons", "method": {"name": "r²SCAN linear response, with a classical Monte Carlo", "program": "The DFT code and UppASD 6.0.2"}, "notes": ["These values belong to the calculated collinear order, which may well not be the real one, and another order would have others.", "The spins are turned slightly, with all the electrons free to relax, and the energy is mapped on E = −Σ J e·e over pairs of unit vectors, so a positive J favours parallel spins.", "The model leaves out anisotropy, which can hold a collinear order against a small gain.", "The Curie–Weiss temperature is much rougher than an ordering temperature, and can have the wrong sign where couplings compete.", "A coupling's neighbours are the number of such pairs that an atom of its first site has, on average.", "An element's sites are numbered as they come in the structure.", "The values leave out spin–orbit coupling.", "The remaining notes are on the crystal's structure and ground state.", "Without a U, r²SCAN can turn an insulating oxide or halide with moments into a metal.", "The magnetic orders were compared without spin–orbit coupling, which is strong on Ir, and can change which is lowest.", "r²SCAN can give a metal moments that are too large, or that the real one lacks, and can choose the wrong order."], "caution": "Some of these results are doubtful; see the notes after them.", "structure": {"origin_choice": 2, "cell": {"a": 10.164}, "sites": [["Y", "16c", 0, 0, 0], ["Ir", "16d", 0.5, 0.5, 0.5], ["O", "8a", 0.125, 0.125, 0.125], ["O", "48f", 0.4128, 0.125, 0.125]], "relaxed_in": "r²SCAN", "starting_structure": "a calculated one from the Materials Project"}, "values": {"curie_temperature_K": null, "mean_field_temperature_K": null, "curie_weiss_temperature_K": 224, "model_keeps_the_order": false, "magnon_bandwidth_meV": null, "mean_spins_with_what_they_induce_μB": {"Ir": 1.0}, "chief_couplings": [{"pair": "Ir–Ir", "distance_Å": 3.59, "neighbours": 6, "J_meV": 14.2}, {"pair": "Ir–Ir", "distance_Å": 6.22, "neighbours": 12, "J_meV": -0.7}, {"pair": "Ir–Ir", "distance_Å": 7.19, "neighbours": 6, "J_meV": -1.6}, {"pair": "Ir–Ir", "distance_Å": 7.19, "neighbours": 6, "J_meV": -0.6}, {"pair": "Ir–Ir", "distance_Å": 9.51, "neighbours": 24, "J_meV": -0.27}]}, "measured": ["The measured Néel temperature is about 155 K, by magnetometry, on a polycrystal (Shapiro et al., arXiv:1201.5419, 2012).", "Measured: Curie-Weiss temperature -138 K (pyrochlore).", "Measured: Curie-Weiss temperature -386 K (pyrochlore, polycrystal, modified Curie-Weiss fit)."], "ground_state": {"method": "r²SCAN", "program": "dft", "energy_above_hull_meV_per_atom": 0, "magnetic_order": "ferromagnetic"}, "notes_on_the_results": {"notes": ["An oxide or a halide without a gap is often a false metal, whose couplings can be far from the real crystal's.", "In this calculation it is a metal. The moment on O2 (0.10 μB) counts as induced, and not as a spin. Induced moments are by Hirshfeld's partitioning.", "All of one atom's couplings add up to: Ir +57.9 meV. The model fades them out between 12 and 24 Å, and each sum is of the faded ones, though the chief couplings are given whole.", "Cooled in UppASD, the model ends in a spiral with a period of about 22 Å, 0.84 meV per spin below this order. That gain is 2.8% of the cooled state's energy. In that state the Ir–Ir pairs at 3.59 Å that are parallel in this order have a mean cosine of +0.83, and the Ir–Ir pairs at 7.19 Å that are parallel in this order have a mean cosine of +0.41.", "In a classical Monte Carlo (UppASD) the cooled state orders at 25 K, against 232 K in mean field. Since that state isn't the collinear order that was calculated, neither of its temperatures is given as a value. Couplings from small turns may not hold so far from the calculated order, so they suggest only that turning some spins would lower it. Many other orders have almost the same energy, and the order in which the simulated sample began may only be frozen in, so the Monte Carlo's figure is an upper bound.", "The response is on a k-mesh of 343 points, with a smearing of 0.1 eV.", "A metal's distant couplings converge slowly. In our test on 142 metals of up to 16 atoms, by the force theorem, a k-mesh 1.5 times as fine, with the couplings faded out by 36 Å, changed the mean-field temperature by a median 1%. It changed those stiffnesses and magnon speeds that we would give as values by a median 3%, and one in ten by over 14%, and it reversed the order's stability against small turns in 9 of the metals.", "The remaining notes are on the crystal's structure and ground state.", "The gap with spin–orbit coupling isn't given, since it didn't pass our checks.", "The Ir ions lie on a symmetry axis and, by a rough count from the net moment, may have their d level partly filled, and no run started from a Jahn–Teller distortion that alternates from ion to ion. So r²SCAN could have missed a gap that needs such a distortion, or an order of the orbitals or charges."]}, "run_times": {"this_property": ["r²SCAN single point (22 atoms, 4×4×4 k-mesh, spin-polarised, light settings): 14 s on 4 vCPUs (AMD EPYC).", "r²SCAN single point with exchange couplings (22 atoms, 7×7×7 k-mesh, spin-polarised): 17 min on 8 vCPUs (Intel Xeon).", "UppASD, classical Heisenberg Monte Carlo temperature scan with the model's ground state (4 spins and 1,732 couplings per cell, supercells of some thousands of spins): 5.3 min on 2 vCPUs (AMD EPYC).", "Together these used 2.5 vCPU-hours."]}}